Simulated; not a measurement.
{"formula": "SrCa4Zn5", "space_group": "P4/mmm", "property": "Bader charges", "method": {"name": "r²SCAN, with Bader's analysis of the density", "program": "our DFT code", "known_error": "In our tests on over 100 crystals, our DFT code's and VASP's mean charges of an element differed by 0.01 e in the median, and by about 0.3 e at most, in perchlorates, where our DFT code's match a calculation with all the electrons."}, "notes": ["A Bader charge is not an oxidation state: in a salt it's usually smaller, and in an alloy it also counts how the atoms share the space.", "Our own script averages the atoms' charges, and gives any maximum of the density on a bond between two like atoms of a non-metal or metalloid to those atoms.", "Electrons between the atoms, as in an electride, count as an atom's unless the density has a maximum there."], "structure": {"cell": {"a": 3.712, "c": 18.372}, "sites": [["Sr", "1a", 0, 0, 0], ["Ca", "2g", 0, 0, 0.2068], ["Ca", "2g", 0, 0, 0.4019], ["Zn", "1d", 0.5, 0.5, 0.5], ["Zn", "2h", 0.5, 0.5, 0.1129], ["Zn", "2h", 0.5, 0.5, 0.3039]], "relaxed_in": "r²SCAN", "starting_structure": "a calculated one from the Alexandria database"}, "values": {"mean_charges_e": {"Sr": 1.22, "Ca": 1.29, "Zn": -1.28}, "mean_basin_volumes_Å3": {"Sr": 21.4, "Ca": 15.6, "Zn": 33.9}}, "ground_state": {"method": "r²SCAN", "program": "our DFT code", "energy_above_hull_meV_per_atom": 35, "magnetic_order": "none"}, "run_times": {"this_property": ["Our DFT code, r²SCAN single point with Bader charges (10 atoms, 392 k-points): 25 s on 4 vCPUs (AMD EPYC)."]}}